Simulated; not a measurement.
{"fragment": "Rh(cyclo[C(CHCH3)CHCHCHCH])", "formula": "RhC7H8", "covered_by": "N*, 4 in the cell, or 4.0 a nm²", "face": "Rh(111)", "about": "Part of a network of reactions for the thermal atomic layer deposition of Rh on itself. The slab was cut from the crystal at rev-vdW-DF2's lattice (a = 3.811 Å), and is 6.6 Å thick, with its lowest 50% of atoms held. In rev-vdW-DF2's tests of this slab with Cl, CO and an adatom, a finer k-mesh than the energies' moved an energy of adsorption by up to 0.01 eV (0.6%), a wider cell (where the site was the same) by 0.04 eV (2.1%), and more held layers by 0.06 eV (3.0%), where the percentages are of those energies' mean size. The clean slab has no moment in rev-vdW-DF2, but r²SCAN+rVV10 has a magnetic state that is 3 meV an atom lower, which isn't used.", "method": "Plane-wave PAW DFT in our DFT code. rev-vdW-DF2 made the structures and vibrations, from starts that learned potentials proposed, and r²SCAN+rVV10, optB88-vdW and RPBE are single points on those structures. optB88-vdW is close kin to rev-vdW-DF2, so their agreement shows little. RPBE has no dispersion, so it binds large fragments too weakly, to the slab and to each other. A star marks what is adsorbed. Energies are electronic, with no zero-point energy unless they say so. PET-MAD ran with D3 dispersion. The slab is Rh64, with its lowest 32 atoms held, in a cell of 1.01 nm² by 25 Å, with a dipole correction. Its k-mesh is 2×2 shifted for structures and 3×3 shifted for energies, which are extrapolated from a Gaussian smearing of 0.2 eV. Each energy had a search for lower electronic states. rev-vdW-DF2's also tested for a magnet, and the other methods have spin only where it found one. In a bond or a structure the slab's atoms are marked (s) and the layer's (l), and z is from the slab's highest atom under the layer alone. Atoms count as bonded within 1.22 times the sum of their covalent radii plus 0.1 Å, and hollows of different stacking aren't told apart. Wavenumbers are with the slab held still, so by the reduced mass the stretch of a bond to one of its atoms is too low, by up to about half where that atom is much the lighter. The layer is held still too, so the stretch of a heavy atom's bond to one of its light atoms can be several times too low. The layer's copies are spectators, and whatever the equation names is added to them. Every structure has that same count, which stay whole on the slab but are arranged anew, and its energy is taken against the layer alone, as its own search arranged it, which needn't be the lowest way. What is added can squeeze the spectators into the rest of a small cell, which can cost more than on a wide face at this coverage. Only a metal atom that is added, bare or in a complex, may bond to spectators, and not if one of its ligands is their like. Any other bond to one counts as another species, and so as another step. Whether such a layer would form, or last at a process's temperature, isn't tested here.", "the_layer_alone_in_rev-vdW-DF2": {"copies_by_their_bonds": {"N to 3 Rh": 4}}, "known_errors": ["Against 9 binding energies of H, O and small molecules on Ru, Rh and Ir, derived from measurements, the mean absolute error was 0.33 eV (29% of the mean size) in rev-vdW-DF2, 0.49 (43%) in r²SCAN+rVV10, 0.33 (29%) in optB88-vdW and 0.29 (25%) in RPBE. In rev-vdW-DF2, all of them were too strong. RPBE's error is mostly that of NH₃ and two alkanes, which it binds too weakly or not at all. In rev-vdW-DF2, 7 differences between them of over 0.2 eV (0.61 on average) were 25% off, and 100% had the right sign. So rev-vdW-DF2 missed our pass mark (0.2 eV and 25%, with differences under 50% off and 85% right in sign). Trends between faces are barely tested. No measured case had a halogen, a precursor or a large ligand, or was on Mo or a compound.", "In all 26 whole reactions that were checked against tabulated enthalpies (of metal halides, carbonyls and RuO₄), all four methods put the way from the gaseous precursor to the film too far uphill, by a mean 1.6 to 1.9 eV a molecule (47% to 57% of the mean size). Their spread doesn't show this error, and how it's shared among the steps is unknown.", "That check is of clean faces. Among spectators only two values were checked, water's binding among O on Ru and CO's barrier to burning among O on Rh (with 0.44 of a layer, against the measured 0.5), and the mean absolute error was 0.18 eV (20% of the mean size) in rev-vdW-DF2, 0.33 (37%) in r²SCAN+rVV10, 0.18 (21%) in optB88-vdW and 0.27 (30%) in RPBE. These are too few for a pass.", "A lower arrangement may exist. A fragment that is no step's reactant has seldom had such a start.", "Of 161 random states and tops on covered faces, a search twice as long from another seed found one lower by over 0.1 eV for 29 (18%), by 1.12 eV at most, and only a higher one for 25. It found one for 1 of the 2 that had none.", "In 14 random cases with no spin in the narrower cells, VASP's r²SCAN+rVV10 gave the saddles' heights over their two ends within 0.008 eV of this program's on average (1.0% of their mean size), and 0.04 eV at worst."], "search": "The learned potential PET-MAD relaxed 72 starts, and then 32 changes to the lowest. Some were set aside, as it broke up (1 start). Another learned potential relaxed the lowest again. DFT relaxed 4 of the proposed structures.", "reaction": "Rh(solid) + 7 CH4(g) → Rh(cyclo[C(CHCH3)CHCHCHCH])* + 10 H2(g)", "its_energy_eV": {"covered": {"rev-vdW-DF2": 6.36, "r²SCAN+rVV10": 7.05, "optB88-vdW": 6.27, "RPBE": 8.54, "range": "2.27 eV, 32% of their mean size (0.78 eV without RPBE)", "signs": "agree"}, "clean": {"rev-vdW-DF2": 6.2, "r²SCAN+rVV10": 6.78, "optB88-vdW": 6.26, "RPBE": 8.73}}, "rise_from_the_clean_face_eV": {"rev-vdW-DF2": 0.16, "r²SCAN+rVV10": 0.27, "optB88-vdW": 0.01, "RPBE": -0.19, "range": "0.46 eV, 292% of their mean size (0.26 eV without RPBE)", "signs": "differ, but only by RPBE's"}, "in_rev-vdW-DF2": {"bonded": "Rh to 3 Rh; C to 1 Rh; Rh to a spectator's N", "bonded_on_the_clean_face": "Rh to 3 Rh; C to 1 Rh (×5)", "bonds_to_the_slab_Å": {"Rh1–Rh(s)": [2.61, 2.64, 2.74], "C6–Rh(s)": [2.17]}, "own_bonds_Å": {"C2–C6": 1.53, "Rh1–C8": 2.27, "C6–C8": 1.48, "Rh1–C9": 2.2, "C8–C9": 1.45, "Rh1–C11": 2.19, "C9–C11": 1.43, "Rh1–C13": 2.19, "C11–C13": 1.43, "Rh1–C15": 2.19, "C8–C15": 1.45, "C13–C15": 1.43}, "bader_charge_e": 0.44, "bader_charges_e": {"Rh1": 0.47, "C2": 0.01, "C6": -0.06, "C8": -0.05, "C9": -0.09, "C11": -0.08, "C13": -0.08, "C15": -0.09}, "work_function_eV": {"the_layer_alone": 5.8, "with_it": 4.37}, "wavenumbers_cm-1": "61 66 110 123 150 184 194 230 264 281 343 354 441 467 543 620 647 793 800 828 874 881 886 891 964 1008 1020 1038 1042 1058 1177 1214 1268 1316 1345 1351 1376 1418 1426 1432 2892 2925 2967 3047 3126 3131 3142 3154", "to_the_nearest_spectators_Å": ["Rh1–N(l) 1.96", "H5–N(l) 2.25", "H10–N(l) 2.54"], "structure_Å": "Rh1 0.00 0.00 2.07; C2 3.67 2.56 3.08; H3 3.51 2.51 4.18; H4 4.26 1.67 2.79; H5 4.27 3.45 2.86; C6 2.31 2.61 2.38; H7 1.83 3.59 2.53; C8 1.42 1.55 2.93; C9 1.79 0.21 3.32; H10 2.74 -0.27 3.08; C11 0.74 -0.36 4.10; H12 0.75 -1.35 4.56; C13 -0.33 0.59 4.15; H14 -1.29 0.46 4.65; C15 0.07 1.74 3.40; H16 -0.53 2.63 3.23; Rh(s) 1.29 0.58 -0.13; Rh(s) -1.44 0.55 -0.08; Rh(s) -0.03 -1.78 -0.01; Rh(s) 2.55 2.80 0.23; N(l) -1.40 -1.00 1.13; N(l) 5.32 4.44 1.13; N(l) 4.01 -0.99 1.00"}, "notes": ["Rh(cyclo[C(CHCH3)CHCHCHCH])* is bound differently on the clean face (Rh to 3 Rh; C to 1 Rh (×5)), so the two faces' values are of unlike states."], "run_times": ["a search for a fragment's layers with the learned potential PET-MAD (84 atoms): 974 s on 16 vCPUs (AMD EPYC).", "anneals by molecular dynamics, and relaxations with a learned potential, and not DFT (68 atoms): 95 s on one shared H100.", "relaxations with a learned potential, and not DFT, 2 runs (68 to 84 atoms): 1 s each on one shared H100.", "rev-vdW-DF2 relaxation of a slab in our DFT code, 9 runs (68 to 84 atoms): 28 to 423 s each on 16 vCPUs (AMD EPYC, Intel Xeon).", "rev-vdW-DF2 single point on a slab in our DFT code, with a search for lower electronic states, 4 runs (68 to 84 atoms): 26 to 502 s each on 16 vCPUs (AMD EPYC, Intel Xeon).", "a search for a fragment's poses with the learned potential PET-MAD (80 atoms): 722 s on 16 vCPUs (AMD EPYC).", "a search for a fragment's poses among spectators with the learned potential PET-MAD (84 atoms): 256 s on 16 vCPUs (AMD EPYC).", "r²SCAN+rVV10 single point on a slab in our DFT code, with a search for lower electronic states, 2 runs (68 to 84 atoms): 151 to 187 s each on 16 vCPUs (AMD EPYC).", "optB88-vdW single point on a slab in our DFT code, with a search for lower electronic states, 2 runs (68 to 84 atoms): 60 to 152 s each on 16 vCPUs (Intel Xeon).", "RPBE single point on a slab in our DFT code, with a search for lower electronic states, 2 runs (68 to 84 atoms): 65 to 93 s each on 16 vCPUs (Intel Xeon).", "rev-vdW-DF2 force constants of an adsorbate by finite differences in our DFT code, 3 runs (84 atoms): 428 to 791 s each on 16 vCPUs (AMD EPYC, Intel Xeon)."]}